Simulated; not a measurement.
{"formula": "LuAu2", "space_group": "I4/mmm", "property": "relaxed structure and ground state", "method": {"name": "r²SCANh", "program": "dft", "in_general": "The crystal is relaxed with density functional theory in a plane-wave PAW code, using r²SCANh, a hybrid of r²SCAN with a tenth of exact exchange, with spin. DFT starts from a learned potential's guess (PET-MAD or PET-OMat) where that lies near the starting structure, and from the starting structure too where the guess goes far. A few collinear magnetic orders are tried wherever a moment survives, and the relaxation keeps the starting symmetry unless such an order lowers it. All this is at 0 K, for perfectly ordered crystals, without zero-point energy, spin–orbit coupling, a Hubbard U or long-range dispersion forces. Here r²SCAN relaxes each crystal first and searches its magnetic orders. r²SCANh then relaxes it again on a coarser k-mesh, and its energy is corrected to the usual mesh by the change that r²SCAN shows between the two. That leaves an error of about 2 meV per atom in an insulator, and up to 20 in a metal. Where both functionals give a crystal no moments and a gap of over 0.15 eV, and r²SCAN shows that the coarser mesh displaces its structure, that is corrected in the same way."}, "notes": ["r²SCANh began from r²SCAN's result, and ran on a coarser k-mesh. Its energy is corrected to the usual mesh by the change that r²SCAN shows between the two, which in a metal leaves it uncertain by 5 to 20 meV per atom."], "values": {"volume_Å3_per_atom": 19.78, "density_g_per_cm3": 15.92, "formation_energy_eV_per_atom": -0.922, "band_gap_eV": 0.0, "magnetic_order": "none"}, "structure": {"cell": {"a": 3.644, "c": 8.938}, "sites": [["Lu", "2a", 0, 0, 0], ["Au", "4e", 0, 0, 0.3358]], "relaxed_in": "r²SCANh", "starting_structure": "a calculated one from the Materials Project", "before_relaxation": {"space_group": "I4/mmm", "cell": {"a": 3.645, "c": 8.897}, "sites": [["Lu", "2a", 0, 0, 0], ["Au", "4e", 0, 0, 0.3361]]}}, "notes_on_the_results": {"notes": ["Relaxed LuAu₂: space group I4/mmm, 3 atoms in the primitive cell, 19.78 Å³ per atom, 15.92 g/cm³", "Neighbours: Lu has 10 Au (8 at 2.96 and 2 at 3.00 Å). Au has 5 Au (1 at 2.93 and 4 at 3.00 Å) and 5 Lu (4 at 2.96 and 1 at 3.00 Å). The shortest Lu–Lu distance is 3.64 Å.", "Formation energy: −0.922 eV per atom, from hcp Lu (space group P6_3/mmc, ferromagnetic in the lowest state that our search found in r²SCANh, unlike the real metal) and fcc Au (space group Fm-3m).", "Magnetism: no moments. No lower state with moments came from a search in r²SCAN.", "r²SCAN had relaxed the crystal to 19.79 Å³ per atom.", "Band gap (r²SCANh): none, so it is a metal."]}, "run_times": {"this_calculation": ["r²SCAN single point, 6 runs (3 atoms): from 5 s (512 k-points, light settings) to 17 s (3,888 k-points) on 4 vCPUs, summing to 50 s.", "r²SCAN relaxation (3 atoms, 600 k-points, 5 steps): 10 s on 4 vCPUs (AMD EPYC).", "r²SCAN relaxation (3 atoms, 3,888 k-points, 4 steps): 9 s on 16 vCPUs (AMD EPYC).", "r²SCANh relaxation (3 atoms, 432 k-points, 4 steps): 98 s on 16 vCPUs (AMD EPYC).", "Together these used 33 vCPU-minutes."]}}